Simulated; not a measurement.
{"film": "amorphous In₂O₃", "defect": "an added water molecule", "method": "Plane-wave PAW DFT in our DFT code, at the one k-point (¼, ¼, ¼) and at the film's own fixed lattice. r²SCAN found the structures, with the middle of a smooth cutoff at 330 eV in the searches and then at 540 eV. HSE06, DD-PBE0 and HISS are single points at those structures, at 510 eV. DD-PBE0 has 1/ε∞ = 0.243 of exact exchange, by the film's calculated ε∞, and HISS is a double range-separated hybrid. An even number of electrons was relaxed without spin, and then tested for a lower magnetic state in r²SCAN, but not in the hybrids. \"HSE06, relaxed\" is no single point, but has each structure converged again in HSE06. At each charge DFT relaxed starting structures about the site. Where a first round of those gave a form of the wanted sort, with an even number of electrons, a learned potential proposed more. The lowest form of that sort was taken, which needn't be the lowest in the cell. Where hops were searched, it then settled, step by step, into any lower minimum that it reaches with its charge kept, either over less than 0.2 eV or, if that minimum is no hop away, by a way no higher than its lowest hop. The film wasn't annealed about it. Only the neutral molecule was searched, whole or split into two hydroxyls. For those, each H in turn was also tried on every O within 6 Å of the chosen one, so they needn't be neighbours. The first starts lay within about 3.5 Å of the chosen O, and were followed wherever they relaxed to. No dispersion correction was added, which would lower a molecule's energy in the film. Its turning and rattling are treated as harmonic vibrations, which is crude in a wide void. A formation energy counts from the free molecule at rest. A site that has no such form, as one that traps nothing, has no value. Two sites that lead to one form count once. Each quantity is over the sites that have it in all the methods shown, if there are at least four, and a method that lacks over a fifth of its sites isn't shown. Any groups are by the metals about the defect's anion, or for a level or a filling about the O that was taken out.", "film's_making": "The film is modelled by 7 cubic, periodic and stoichiometric cells of 180 atoms, with no surface and no hydrogen of their own. A learned potential cooled each from a melt, at 30 K/ps from 1,900 to 700 K, at no pressure. Most compositions were cooled more slowly, but those like this one then tend to crystallise. 5 more of this film's cells were dropped for beginning to crystallise. r²SCAN relaxed the cells to zero pressure, though a cube keeps a shear stress of about 1 GPa, and aged them: it put a vacancy (neutral, and +2) or a proton at each O, or a hydride beside each metal atom, relaxed, undid that and relaxed again, and kept any form that was over 0.04 eV lower with no O–O or metal–metal bond. A wider search can still find lower ones. A sputtered or ALD film isn't made so, and its structure may differ.", "known_errors": {"levels": "At 30 sites of ten such defects in three compositions, r²SCAN's search was repeated with up to twice the starts and other random shakes. Of their 55 forms, 51 kept their energy within 0.05 eV. The other four differed by 0.3 to 0.5 eV (20 to 35% of r²SCAN's mean gap), two each way, so a search can miss a lower form. In cells four times as large, relaxed again in r²SCAN at the lower cutoff and with no new search, 55 formation energies moved by 0.13 eV, and 39 levels by 0.12 (root mean squares; both about 9% of that gap). Those of charged added O, of two holes and of two trapped electrons moved by up to 0.5. At the same structures, 16 r²SCAN levels differed in VASP by 0.04 eV, and 47 formation energies by 0.08 (root mean squares; 3 and 6% of that gap)."}, "lab_check": {"levels": "No energy or level of this defect in an amorphous film was compared with a measurement, so those and their trends with composition are unchecked. In crystals, the enthalpies of making Zn(OH)₂, GaOOH and In(OH)₃ from their metals' oxides and water vapour were compared with measured ones, at 298 K and with r²SCAN's harmonic modes. HSE06's were 20% off (0.14 eV for each H₂O; a root mean square), within our bar of 0.2 eV, DD-PBE0's 19%, HISS's 18% and r²SCAN's 6%. HSE06's changes between metals were off by 97% of the measured changes (0.2 eV), which misses our bar of 50%, mostly as it binds GaOOH's water too weakly. The other hybrids' were about as far off, and r²SCAN's by 25%."}, "density_g/cm³": 6.77, "sites": "7 in 7 cells, each an O that was chosen beside its cell's widest void", "mean_gap_eV": {"r²SCAN": 1.04, "HSE06": 1.99, "DD-PBE0": 2.61, "HISS": 2.92, "HSE06, relaxed": 2.07}, "the formation energy at charge 0, as two hydroxyls, in eV": {"sites": 6, "mean": {"r²SCAN": -1.5, "HSE06": -1.14, "DD-PBE0": -1.15, "HISS": -1.29, "HSE06, relaxed": -1.14}, "standard_deviation": {"r²SCAN": 0.27, "HSE06": 0.29, "DD-PBE0": 0.29, "HISS": 0.34, "HSE06, relaxed": 0.3}, "least": {"r²SCAN": -1.75, "HSE06": -1.47, "DD-PBE0": -1.48, "HISS": -1.75, "HSE06, relaxed": -1.46}, "most": {"r²SCAN": -1.05, "HSE06": -0.68, "DD-PBE0": -0.7, "HISS": -0.84, "HSE06, relaxed": -0.67}}, "the formation energy at charge 0, as a whole molecule, in eV": {"sites": 7, "mean": {"r²SCAN": -0.72, "HSE06": -0.46, "DD-PBE0": -0.47, "HISS": -0.64, "HSE06, relaxed": -0.46}, "standard_deviation": {"r²SCAN": 0.27, "HSE06": 0.25, "DD-PBE0": 0.25, "HISS": 0.27, "HSE06, relaxed": 0.27}, "least": {"r²SCAN": -0.94, "HSE06": -0.63, "DD-PBE0": -0.64, "HISS": -0.99, "HSE06, relaxed": -0.66}, "most": {"r²SCAN": -0.14, "HSE06": 0.09, "DD-PBE0": 0.08, "HISS": -0.12, "HSE06, relaxed": 0.14}}, "the energy of the lowest two hydroxyls over the lowest whole molecule's, in eV": {"sites": 6, "mean": {"r²SCAN": -0.68, "HSE06": -0.58, "DD-PBE0": -0.59, "HISS": -0.56, "HSE06, relaxed": -0.58}, "standard_deviation": {"r²SCAN": 0.32, "HSE06": 0.3, "DD-PBE0": 0.3, "HISS": 0.32, "HSE06, relaxed": 0.3}, "least": {"r²SCAN": -1.07, "HSE06": -0.86, "DD-PBE0": -0.87, "HISS": -0.89, "HSE06, relaxed": -0.85}, "most": {"r²SCAN": -0.22, "HSE06": -0.11, "DD-PBE0": -0.11, "HISS": -0.1, "HSE06, relaxed": -0.11}}}